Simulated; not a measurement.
{"property": "XPS core-level shifts at a defect", "host": "rhombohedral LaAlO₃", "formula": "LaAlO3", "space_group": "R-3c", "defect": "Si on a site of Al next to Sr on a site of La", "symbol": "Si_Al–Sr_La(0)", "charge": 0, "series": ["Core-level shifts of Si in rhombohedral LaAlO₃", "Core-level shifts of Sr in rhombohedral LaAlO₃", "Core-level shifts of the host's atoms around a guest on a site of Al next to Sr on a site of La in rhombohedral LaAlO₃"], "method": "Every value is calculated by DFT, and not measured, in the plane-wave PAW program VASP 6.6.1. The cell has 160 sites, on a lattice from r²SCAN in our DFT code, with one mean-value k-point, a cutoff of 410 eV and the PAW files Al_GW, La, O, Si_GW and Sr_sv. The start is the lowest state of this charge in an earlier search of many sites, shapes and spins, in r²SCAN and HSE06. Its relaxation is in the meta-GGA r²SCAN, as a closed shell. That state's bonds, charges and core levels are used to choose at most three atoms, within 5.5 Å of the defect. On that structure, r²SCAN, the screened hybrid HSE06 and the GGA PBEsol give each one's binding energy as the difference of two total energies (ΔSCF), without and with a whole core hole. Its electron leaves the cell, the valence electrons relax, and the atoms and the other core electrons are held. The hole has no spin, and there is no spin–orbit coupling. Such an energy holds a constant of the PAW file, so only its shift is given, from a reference in the same supercell. Our own code aligns each cell with the perfect one by its far atoms' core levels, and takes out the potential of a charged defect's images, as Kumagai and Oba's point charges (Phys. Rev. B 89, 195205) in the crystal's calculated static permittivity. Bader charges are from critic2, with the smooth valence density summed in the whole density's basins, so they can differ from all-electron ones. The warm-ups start from neutral atoms' density, which in a charged cell draws a harmless warning from VASP's mixer (BRMIX).", "definitions": "A positive shift is to a higher binding energy. It's that between two peaks of one sample, with one Fermi level, in the limit of few defects. A defect that moves the Fermi level also moves all the peaks together, which isn't counted. A charged defect's own potential is counted, with no screening by free carriers or by a nearby defect of the other sign. The initial-state part is from the Kohn–Sham core level in the ground state, and the screening part is the rest, which is negative where the electrons screen the hole better than at the reference. The final state is the one that an SCF with a closed shell reached, and there are no satellites, widths or intensities. Few atoms lie beside a dilute defect, so a shift doesn't show that its peak could be seen. A small v is a vacancy.", "lab_check": "This method missed its lab check, whose mark was a mean miss of 25%. On 36 shifts of a host's atom with one or two known bonds changed, r²SCAN's mean miss was 0.63 eV, or 56% of the measured shifts' mean size (59% in HSE06 and 52% in PBEsol). Of the 34 that were measured at 0.3 eV or more, it gave 33 the right sign and 1 almost no shift, but it gave the smaller shift of Si–H in silicon the wrong sign. All are lines of O, C, Si, Ge or As, so no metal's line was checked, and none was measured at a lone defect in a bulk crystal. They are of the same bond at a surface, at an interface or in a film, where its strain, screening and charge differ. Our shift was too large in 13 of the 14 where our defect was charged (mostly O–H), and too small in 15 of the 22 where it was neutral. On 6 shifts between two forms of a guest, mostly in heavily doped or implanted samples, r²SCAN's mean miss was 2.55 eV (89%), with every sign right. Most of that miss is from two shifts in SiO₂ between forms of opposite charge, which it made about 2.5 times too large.", "known_error": "In our tests in r²SCAN, a cell about twice as large moved 35 shifts at 16 charged defects by a mean 0.02 eV (1.5% of their mean size) and at most 0.08, and 12 shifts at 6 neutral ones by a mean 0.04 eV (6%) and at most 0.15, at a deep defect in silicon. A cutoff of 600 eV with harder PAW files for the light elements moved 20 shifts by a mean 0.01 eV (0.7%). Like atoms' core levels in the perfect cells differ by up to 0.04 eV, and mostly by under 0.01, so a shift of under 0.1 eV means little. Searching 61 defects again, with three times the random moves, found a lower state at 7 of their 183 stable charges (4%).", "notes": ["A list of an atom's neighbours stops at twelve or fourteen, and may skip mere contacts, so more atoms can lie within its range of lengths.", "In our tests on a few gas molecules, the frozen core of this PAW file for Si made Si 2p shifts about 10% larger than all-electron ΔSCF's in PySCF with bonds to F or Cl, and about 20% with bonds to O."], "lines": [{"line": "Si 2p", "atom": "Si1", "which": "the defect's own Si", "neighbours_in_r²SCAN": "6 O at 1.80 to 1.83 Å", "Bader_charge_in_r²SCAN_e": 3.22, "against": "the line of Si_Al(+1) in the same crystal", "shift_eV": {"r²SCAN": -0.11, "HSE06": -0.12, "PBEsol": -0.11}, "agreement_between_methods": "The three methods agree on the sign. They span 0.01 eV, or 9% of their mean size.", "parts_in_r²SCAN_eV": {"initial_state": -0.12, "screening": 0.01}, "alignment_and_images_included_in_r²SCAN_eV": -0.23, "reference_sites_in_r²SCAN": [{"neighbours": "6 O at 1.81 Å", "Bader_charge_e": 3.22}]}, {"line": "Sr 3d", "atom": "Sr2", "which": "the defect's own Sr", "neighbours_in_r²SCAN": "12 O at 2.58 to 2.86 Å and 2 Al at 3.26 Å", "Bader_charge_in_r²SCAN_e": 1.61, "against": "the line of Sr_La(-1) in the same crystal", "shift_eV": {"r²SCAN": 0.09, "HSE06": 0.09, "PBEsol": 0.09}, "agreement_between_methods": "The three methods agree that it's within 0.1 eV of zero. They span 0.00 eV.", "parts_in_r²SCAN_eV": {"initial_state": 0.08, "screening": 0.01}, "alignment_and_images_included_in_r²SCAN_eV": 0.13, "reference_sites_in_r²SCAN": [{"neighbours": "12 O at 2.58 to 2.87 Å and 2 Al at 3.27 Å", "Bader_charge_e": 1.61}]}, {"line": "O 1s", "atom": "O5", "which": "the O whose bonds the defect changes most, or one of several such, which is on or near a site of its own, 1.8 Å from the nearest part of the defect", "neighbours_in_r²SCAN": "1 Si at 1.81 Å, 1 Al at 2.00 Å, 3 La at 2.53 to 2.69 Å and 1 Sr at 2.86 Å", "Bader_charge_in_r²SCAN_e": -1.57, "against": "the line of O in the perfect crystal", "shift_eV": {"r²SCAN": 0.36, "HSE06": 0.35, "PBEsol": 0.34}, "agreement_between_methods": "The three methods agree on the sign. They span 0.02 eV, or 6% of their mean size.", "parts_in_r²SCAN_eV": {"initial_state": 0.34, "screening": 0.02}, "alignment_and_images_included_in_r²SCAN_eV": -0.11, "reference_sites_in_r²SCAN": [{"neighbours": "2 Al at 1.90 Å and 4 La at 2.52 to 2.85 Å", "Bader_charge_e": -1.55}]}], "structure_in_r²SCAN": {"shape": "One Si lies on a 6-fold site of Al, with 6 O at 1.80 to 1.83 Å. One Sr lies on a 12-fold site of La, with 12 O at 2.58 to 2.86 Å. Those two atoms are 3.29 Å apart.", "largest_force_eV_per_Å": 0.02, "triplet_above_the_closed_shell_at_this_structure_and_k_point_eV": 4.59, "nearest_and_most_shifted_atoms": {"columns": "atom, x, y and z (Å from the defect's middle), Bader charge (e), and initial-state shift (eV; O 1s, Si 2p and Sr 3d) from its own site in the perfect crystal, or for one of the defect's own atoms from its reference", "rows": ["Si1 1.343 -0.778 -0.547 +3.22 -0.12", "Sr2 -1.343 0.779 0.548 +1.61 +0.08", "O3 0.030 -1.426 0.493 -1.58 +0.22", "O4 0.164 0.071 -1.618 -1.57 +0.29", "O5 1.517 0.697 0.487 -1.57 +0.34", "O6 1.213 -2.262 -1.597 -1.56 +0.35", "O7 2.571 -1.644 0.488 -1.56 +0.34", "O8 2.712 -0.175 -1.596 -1.56 +0.35", "O9 -3.920 0.775 0.538 -1.57 -0.21", "O10 -0.031 3.001 0.540 -1.57 -0.18", "O11 -1.472 2.324 -1.664 -1.57 -0.09", "O12 -1.471 -0.800 2.742 -1.57 -0.08", "O13 -2.617 1.691 2.759 -1.56 -0.12", "O14 0.113 1.418 2.745 -1.57 -0.09", "O15 -2.604 -0.151 -1.678 -1.56 -0.09", "O16 -2.736 -1.696 0.535 -1.56 -0.03"]}, "references": {"Si_Al(+1)": "One Si lies on a 6-fold site of Al, with 6 O at 1.81 Å.", "Sr_La(-1)": "One Sr lies on a 12-fold site of La, with 12 O at 2.58 to 2.87 Å."}, "primitive_cell_Å": ["-2.6844 1.5498 4.3704", "-2.6844 -1.5498 -4.3704", "0.0000 -3.0997 4.3704"], "supercell_matrix": [[-1, 1, -1], [-1, 1, 3], [3, 1, -1]], "nearest_image_Å": 13.1}, "run_times": ["r²SCAN relaxation in VASP, with core levels and a triplet's single point, 3 runs (160 atoms): 1,034 to 1,784 s each on 16 vCPUs (AMD EPYC, Intel Xeon).", "r²SCAN relaxation of the perfect cell in VASP, with core levels (160 atoms): 335 s on 16 vCPUs (Intel Xeon).", "r²SCAN single point in VASP, and its Bader charges in critic2, 4 runs (160 atoms): 338 to 529 s each on 16 vCPUs (AMD EPYC, Intel Xeon).", "r²SCAN single points without a core hole and with each, in VASP, from a semilocal warm-up, 4 runs (160 atoms): 613 to 1,110 s each on 16 vCPUs (AMD EPYC, Intel Xeon).", "HSE06 single point without a core hole, in VASP, from a semilocal warm-up, 4 runs (160 atoms): 1,914 to 2,598 s each on 16 vCPUs (AMD EPYC, Intel Xeon).", "HSE06 single point with a core hole, in VASP, from a semilocal warm-up, 6 runs (160 atoms): 1,308 to 3,064 s each on 16 vCPUs (AMD EPYC, Intel Xeon).", "PBEsol single points without a core hole and with each, in VASP, from a semilocal warm-up, 4 runs (160 atoms): 439 to 690 s each on 16 vCPUs (AMD EPYC, Intel Xeon).", "PBEsol single point without a core hole, in VASP, from a semilocal warm-up (160 atoms): 353 s on 16 vCPUs (AMD EPYC)."]}